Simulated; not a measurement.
{"series": "A molecule breaks one of a surface atom's bonds (the etchant: HF; the surface: β-Si₃N₄(0001) with 6.0 OH and 6.0 NH per nm²; the site: 1; the bond: to *N (a back bond); the atom's end groups: F₃; the atom's bonds to the solid: 1; the earlier steps: 2 × HF)", "what_changes": "the proton's relay", "about": "These values are gathered from the members' own records, and the series may have further members that aren't given here. A pair of members is compared in the methods that have both. The methods disagree on it if two put it in opposite orders, each by more than any stated margin, and it's otherwise too close to tell if one is within that margin. Signs are counted likewise. A percentage is null where the mean size is within the margin. Agreement between methods doesn't show that they're right.", "quantities": [{"quantity": "the barrier from the lowest earlier minimum on the surface to the saddle, in eV"}, {"quantity": "the largest rise on the whole way from the reactants to the products, any desorption included, in eV"}, {"quantity": "the saddle's energy from the gas, in eV"}, {"quantity": "the adsorption energy, in eV"}, {"quantity": "the reaction energy, in eV", "methods_and_checks": [{"for": ["HF", "NH₃", "a group of the surface", "none"], "about": "Plane-wave PAW DFT on slabs in VASP 6.6.1, with no zero-point terms. A learned potential proposed the structures, r²SCAN+rVV10 converged them, and any other method is a single point on those. Where 17 saddles from the same search were set against experiments, mostly for small molecules on silicon and metals, r²SCAN+rVV10's energy from the gas was off by 0.38 eV on average (70% of their mean size), and too low in 16. Against seven measured activation energies of eliminations from silanes, halodisilanes and germanes in the gas, r²SCAN+rVV10 with zero-point terms was off by 0.18 eV on average (8%), and missed our mark on the changes between like reactions (0.28 eV off, or about 100% of their mean size). On those molecules ωB97M-V (7%) and CCSD(T) (5%) met our marks. The highest step of one atom's removal didn't predict the measured activation energies of eight whole etches of Si and SiO₂, and missed our mark. Three of those, all by halogens or their atoms, had a stage for which no path to a stable product was found, and the other five were off by 0.8 eV on average (about 80%). These checks, and any counts of repeated searches, are from calculations in our DFT code, another code. The quickest 26 of 28 steps that were searched afresh in both codes had the same sort of outcome, though in one a search found only a part of the path. Their r²SCAN+rVV10 barriers and other energies differed by a mean 0.018 eV (under 2%), and by at most 0.05 eV but for two reaction energies (0.13 and 0.28 eV), whose searches probably found different products. The other 2 weren't compared. RPBE has no dispersion term, so can put a state that dispersion binds, as it does a large adsorbed molecule, far too high. The methods' agreement is therefore also counted without it. A value “on a cluster” is a hybrid's on the slab, corrected to the named method on a cluster that is cut from it, and so isn't independent of that hybrid's. A relay comes back unchanged, so it can't change this energy. Any differences here only show which forms of the surface and the product each case's search found."}, {"for": ["H₂O"], "about": "Plane-wave PAW DFT on slabs in VASP 6.6.1, with no zero-point terms. A learned potential proposed the structures, r²SCAN+rVV10 converged them, and any other method is a single point on those. Where 17 saddles from the same search were set against experiments, mostly for small molecules on silicon and metals, r²SCAN+rVV10's energy from the gas was off by 0.38 eV on average (70% of their mean size), and too low in 16. Against seven measured activation energies of eliminations from silanes, halodisilanes and germanes in the gas, r²SCAN+rVV10 with zero-point terms was off by 0.18 eV on average (8%), and missed our mark on the changes between like reactions (0.28 eV off, or about 100% of their mean size). On those molecules ωB97M-V (7%) and CCSD(T) (5%) met our marks. The highest step of one atom's removal didn't predict the measured activation energies of eight whole etches of Si and SiO₂, and missed our mark. Three of those, all by halogens or their atoms, had a stage for which no path to a stable product was found, and the other five were off by 0.8 eV on average (about 80%). These checks, and any counts of repeated searches, are from calculations in our DFT code, another code. The quickest 26 of 28 steps that were searched afresh in both codes had the same sort of outcome, though in one a search found only a part of the path. Their r²SCAN+rVV10 barriers and other energies differed by a mean 0.018 eV (under 2%), and by at most 0.05 eV but for two reaction energies (0.13 and 0.28 eV), whose searches probably found different products. The other 2 weren't compared. RPBE has no dispersion term, so can put a state that dispersion binds, as it does a large adsorbed molecule, far too high. The methods' agreement is therefore also counted without it. A relay comes back unchanged, so it can't change this energy. Any differences here only show which forms of the surface and the product each case's search found."}], "agreement": {"margin": 0.03, "all methods but CCSD(T) on a cluster and RPBE and ωB97M-V on a cluster": {"on_each_pair's_order": {"agree": 0, "disagree": 0, "too_close_to_tell": 10}}, "all methods": {"on_each_pair's_order": {"agree": 0, "disagree": 0, "too_close_to_tell": 10}}, "HSE06-D3(BJ) against r²SCAN+rVV10": {"on_each_pair's_order": {"agree": 0, "disagree": 0, "too_close_to_tell": 10}, "mean_difference": 0.074, "mean_absolute_difference_as_percent_of_the_mean_size": 10.2}, "rev-vdW-DF2 against r²SCAN+rVV10": {"on_each_pair's_order": {"agree": 0, "disagree": 0, "too_close_to_tell": 10}, "mean_difference": 0.012, "mean_absolute_difference_as_percent_of_the_mean_size": 1.7}, "RPBE against r²SCAN+rVV10": {"on_each_pair's_order": {"agree": 0, "disagree": 0, "too_close_to_tell": 10}, "mean_difference": -0.446, "mean_absolute_difference_as_percent_of_the_mean_size": 61.4}, "CCSD(T) on a cluster against r²SCAN+rVV10": {"on_each_pair's_order": {"agree": 0, "disagree": 0, "too_close_to_tell": 1}, "mean_difference": -0.005, "mean_absolute_difference_as_percent_of_the_mean_size": 0.7}, "ωB97M-V on a cluster against r²SCAN+rVV10": {"on_each_pair's_order": {"agree": 0, "disagree": 0, "too_close_to_tell": 1}, "mean_difference": 0.045, "mean_absolute_difference_as_percent_of_the_mean_size": 6.2}}}]}